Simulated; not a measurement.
{"formula": "Na3TiF7", "space_group": "Cm", "property": "effective masses", "method": {"name": "r²SCAN without spin–orbit coupling or phonons, as the bare bands' conductivity masses, averaged over each edge's carriers at 300 K", "program": "The DFT code and BoltzTraP2 26.3.1"}, "notes": ["A carrier's mass is the harmonic mean over directions.", "The distance to the next band is the least at one k-point, among the states within 0.1 eV of the edge.", "A density-of-states mass gives the effective density of states at 300 K, and can lie under the conductivity mass where a band isn't parabolic.", "Values are capped at 50 mₑ. A heavier mass is only rough, and the interpolation's noise can make it far too light.", "Coordinates of k are in the reciprocal axes of the conventional cell.", "The remaining notes are on the crystal's structure and ground state.", "The gap of a halide in r²SCAN is typically 25 to 35% too narrow, by our tests."], "caution": "Some of these results are doubtful; see the notes after them.", "values": {"electron_mass_mₑ": "over 50", "electron_masses_by_direction_mₑ": {"at 5° from [10−1]": 49, "along b": "over 50", "at 10° from [101]": "over 50"}, "electron_density_of_states_mass_mₑ": 28, "effective_density_of_conduction_states_at_300_K_per_cm3": 3.7e+21, "conduction_bottom_at": "zone-boundary point k = (0, 0, 0.5)", "distance_to_the_next_conduction_band_eV": 0.0, "hole_mass_mₑ": 8.2, "hole_masses_by_direction_mₑ": {"along b": 6.7, "at 16° from the normal to the bc plane": 7.2, "at 16° from c": 13}, "hole_density_of_states_mass_mₑ": 6.7, "effective_density_of_valence_states_at_300_K_per_cm3": 4.3e+20, "valence_top_at": "zone-boundary point k = (0, 0, 0.5)", "distance_to_the_next_valence_band_eV": 0.18}, "structure": {"cell": {"a": 7.416, "b": 7.566, "c": 5.955, "beta": 123.63}, "sites": [["Na", "2a", 0, 0, 0], ["Na", "4b", 0.0228, 0.2684, 0.5503], ["Ti", "2a", 0.4678, 0, 0.0132], ["F", "2a", 0.1484, 0, 0.7552], ["F", "2a", 0.3617, 0, 0.2477], ["F", "2a", 0.6546, 0, 0.882], ["F", "4b", 0.1687, 0.3352, 0.287], ["F", "4b", 0.3927, 0.2245, 0.8233]], "relaxed_in": "r²SCAN", "starting_structure": "a calculated one from the Alexandria database"}, "ground_state": {"method": "r²SCAN", "program": "dft", "energy_above_hull_meV_per_atom": 48, "magnetic_order": "none"}, "notes_on_the_results": {"notes": ["Electrons, whose edge lies at the zone-boundary point k = (0, 0, 0.5): 48.6 mₑ at 5° from [10−1], 50 along b and 62 at 10° from [101], with a harmonic mean of 53. Their density-of-states mass, with all bands and valleys, is 28.1 mₑ. At the edge's own wavevector, the next band lies 0.05 eV higher. Among the states within 0.1 eV of the edge, that vertical distance falls to zero."], "on_the_method": {"known_error": "We have no test on bands as narrow as its electrons' and holes', whose masses depend strongly on the functional, and whose real carriers often hop as small polarons."}}, "run_times": {"this_property": ["r²SCAN single point with band energies, 2 runs (11 atoms, 75 k-points): 18 s (bands at 117 k-points) and 32 s (bands at 116 k-points) on 4 vCPUs (Intel Xeon).", "r²SCAN single point with band energies, 2 runs (11 atoms, 75 k-points, bands at 320 k-points): 10 to 16 s each on 16 vCPUs.", "BoltzTraP2, band interpolation and Boltzmann transport (11 atoms, 5 bands, 213 irreducible k-points): 6 s on 4 vCPUs (Intel Xeon).", "Together these used 11 vCPU-minutes."]}}